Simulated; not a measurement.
{"formula": "CaNi3", "space_group": "R-3m", "property": "orbital make-up of the electronic states", "method": {"name": "r²SCAN, with Löwdin's projections of the states", "program": "our DFT code", "known_error": "In our tests on 61 crystals, our DFT code and VASP agreed within 0.05 eV on a centre and 1 point on a share nine times in ten, but another choice of orbitals often changes a share by 10 to 60% of itself, and typically moves a centre by 0.1 eV, or by 0.3 for an early metal's d and 0.7 for a metal's p."}, "notes": ["Our DFT code projects the states on free atoms' orbitals, made orthogonal by Löwdin's method, and our own script averages over energy, so counts and shares are approximate.", "A shell's centre is the mean energy of the middle 80% of its filled states, over all its element's atoms, and its marks are the means around their 10% and 90% points. Its count includes its share of the bonds, so a formally empty shell has one too.", "Energies are from the Fermi level, and states are counted down to −12 eV. A shell may have gaps between its marks, so its centre is a mean and needn't be a level. Weight in a distant band can pull a mark far out, and the centre too.", "Densities of states are of both spins, and are converged to about 5%, except beside narrow peaks and in dips. Those at the Fermi level are averaged over about 0.1 eV, so beside a steep edge they take in its tail.", "The rest of the states lies in shells that aren't named, such as most elements' outer s, or in no orbital, as between the atoms. Most metals' empty p shells aren't projected on, so their neighbours' counts and shares take in part of that weight.", "The empty d shell of Ca is projected on for the shares, and not for the counts.", "The d shell of Ca is wide enough to take in part of the neighbours' states, so its weight at the Fermi level can be too high.", "The remaining notes are on the crystal's structure and ground state.", "r²SCAN can give a metal moments that are too large, or that the real one lacks, and can choose the wrong order."], "structure": {"cell": {"a": 4.95, "c": 24.051}, "sites": [["Ca", "3a", 0, 0, 0], ["Ca", "6c", 0, 0, 0.1402], ["Ni", "3b", 0, 0, 0.5], ["Ni", "6c", 0, 0, 0.3322], ["Ni", "18h", 0.1654, 0.8346, 0.4137]], "relaxed_in": "r²SCAN", "starting_structure": "a calculated one from the Materials Project"}, "values": {"filled_shells": {"Ni 3d": {"electrons_per_atom": 8.9, "centre_eV": -1.81, "lower_mark_eV": -3.3, "upper_mark_eV": -0.6}}, "states_at_the_fermi_level_per_eV_per_atom": 0.69, "mean_states_per_eV_per_atom_in_ranges_from_the_fermi_level": {"−1.5 to 0 eV": 2.0, "−0.3 to 0 eV": 0.85, "0 to 0.3 eV": 0.62, "0 to 1.5 eV": 0.52}, "shares_at_the_fermi_level_percent": {"Ni 3d": 80, "Ca 3d": 6, "the rest": 15}, "states_at_the_fermi_level_per_eV_per_atom_of_its_element": {"Ca 3d": 0.15, "Ni 3d": 0.73}}, "ground_state": {"method": "r²SCAN", "program": "our DFT code", "energy_above_hull_meV_per_atom": 0, "magnetic_order": "ferromagnetic"}, "notes_on_the_results": {"notes": ["Within 1.5 eV of the Fermi level the density of states, per eV and atom and averaged over about 0.1 eV, is highest (2.96) at −1.15 eV. Within 1.5 eV of the Fermi level it is lowest (0.34) at +0.85 eV."]}, "run_times": {"this_property": ["Our DFT code, r²SCAN single point with density of states, 2 runs (12 atoms, 9×9×9 k-mesh, 16×16×16 k-mesh for the density of states, spin-polarised): 89 to 91 s each on 16 vCPUs (AMD EPYC).", "Of these, the runs added for the analysis of the shells (methods run: r²SCAN) used 24 vCPU-minutes.", "Of these, the runs added for the analysis of the Fermi level (methods run: r²SCAN) used 24 vCPU-minutes.", "A calculation may also rest on runs that weren't added for it."]}}